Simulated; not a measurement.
{"formula": "FeAu4", "space_group": "I4/mmm", "property": "Mössbauer parameters", "of": {"nucleus": "197Au"}, "method": {"name": "r²SCAN", "program": "dft", "known_error": "Those of linear gold(I) were 11 to 38% too small, and those of square-planar gold(III) up to 1.9 mm/s off, most of all where the measured one is near zero. These runs use the DFT code's usual PAW data, as the ground state did."}, "notes": ["The hyperfine field rests on the calculated magnetic order, leaves out its orbital and dipolar parts, which can be as large, and isn't given as a value. It has hardly been tested at this nucleus, and may be several times off.", "Spin–orbit coupling is left out, which can move the gradients at and beside Au. In our tests it moved some heavy elements' by next to nothing, and Bi's in Bi₂Se₃ by over half.", "The gradients are those of the magnetic state, whose order, uneven filling of the orbitals or slight distortion can give a site a gradient or an asymmetry that the structure's symmetry forbids.", "The remaining notes are on the crystal's structure and ground state.", "r²SCAN puts the magnetic metals Cr, Fe and Co too low in energy beside many of their compounds, so one that has been made can seem unstable, most of all where that element is among its competing phases.", "r²SCAN can give a metal moments that are too large, or that the real one lacks, and can choose the wrong order."], "caution": "Some of these results are doubtful; see the notes after them.", "structure": {"cell": {"a": 2.872, "c": 20.126}, "sites": [["Fe", "2a", 0, 0, 0], ["Au", "4e", 0, 0, 0.1975], ["Au", "4e", 0, 0, 0.4096]], "relaxed_in": "r²SCAN", "starting_structure": "a calculated one from the Alexandria database"}, "values": {"sites": {"Au1": {"isomer_shift_mm_per_s": null, "quadrupole_splitting_mm_per_s": 0.27, "Vzz_1e21_V_per_m2": 2.55, "asymmetry": 0, "Vzz_axis": "along c", "contact_hyperfine_field_T": null}, "Au2": {"isomer_shift_mm_per_s": null, "quadrupole_splitting_mm_per_s": -0.02, "contact_hyperfine_field_T": null}}}, "ground_state": {"method": "r²SCAN", "program": "dft", "energy_above_hull_meV_per_atom": 31, "magnetic_order": "ferromagnetic"}, "notes_on_the_results": {"notes": ["The parameters are for atoms at rest. Velocities are for the γ ray of 77.3 keV. The splitting has the sign of eQVzz, for the ground level's tabulated quadrupole moment Q of +547 mb (Stone, IAEA, INDC(NDS)-0833, 2021). A site's number counts its element's sites in the structure's order.", "At Au1 the isomer shift comes out as −0.57 mm/s.", "At Au1, a coarser mesh of k-points changes the quadrupole splitting by 0.02 mm/s.", "At Au1 the calculation gives a contact hyperfine field of −42.0 T, counted as positive along the crystal's net spin moment.", "At Au2 the isomer shift comes out as +1.46 mm/s.", "At Au2, a coarser mesh of k-points changes the quadrupole splitting by 0.01 mm/s.", "So its gradient, in 10²¹ V/m², isn't given as a value: Vzz = −0.174 along c and η = 0.", "At Au2 the calculation gives a contact hyperfine field of −132.7 T, counted as positive along the crystal's net spin moment.", "By Löwdin's projections in the DFT code, Au1's d orbitals hold 9.78 electrons, and dxy + dx²−y² − (dxz + dyz)/2 − dz² is 0.00, with z along the axis of Vzz; Au2's d orbitals hold 9.72 electrons, and dxy + dx²−y² − (dxz + dyz)/2 − dz² is +0.01, with z along the axis of Vzz. These counts move charge from anions to cations, so they compare only between sites with like neighbours, and to about 0.03 electron. A positive imbalance makes Vzz more positive, but uneven p orbitals, which aren't counted, often outweigh it.", "The isomer shift is against a source in Pt, from the density at the nucleus by a straight line that is fitted to the measured shifts of 12 sites. It misses those by nearly a fifth of their range, so the shift isn't given as a value."]}, "run_times": {"this_property": ["r²SCAN single point with electric field gradients (5 atoms, 5,400 k-points, spin-polarised): 29 s on 16 vCPUs (Intel Xeon).", "r²SCAN single point with electric field gradients on a coarser k-mesh as a check, 3 runs (5 atoms, 2,304 k-points, spin-polarised): 65 to 86 s each on 4 vCPUs (Intel Xeon), summing to 3.7 min.", "r²SCAN search for the lowest filling of the orbitals with electric field gradients on a coarser k-mesh as a check (5 atoms, 2,304 k-points, spin-polarised): 2.5 min on 4 vCPUs (Intel Xeon).", "r²SCAN single point (5 atoms, 1,152 k-points, spin-polarised): 62 s on 4 vCPUs (AMD EPYC).", "Together these used 37 vCPU-minutes."]}}